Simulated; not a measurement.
{"formula": "U2Al3C4", "space_group": "P6_3/mmc", "property": "electric field gradients and quadrupole couplings", "method": {"name": "r²SCAN", "program": "dft", "known_error": "In our tests on 74 crystals, none a known magnet or with a U, 83 quadrupole couplings lay typically 10% from the measured ones, but small ones can be far off, and in four salts with nearly degenerate d orbitals Fe's Mössbauer splittings were mostly 1.6 to 3 times too large."}, "notes": ["The gradients are for atoms at rest. Vzz is the tensor's principal value of largest size. A coupling is the size of eQVzz/h, for the isotope's tabulated quadrupole moment Q (Stone, IAEA, INDC(NDS)-0833, 2021). A site's number counts its element's sites in the structure's order.", "Spin–orbit coupling is left out, which can move the gradients at and beside U. In our tests it moved some heavy elements' by next to nothing, and Bi's in Bi₂Se₃ by over half.", "The gradients are those of the magnetic state, whose order, uneven filling of the orbitals or slight distortion can give a site a gradient or an asymmetry that the structure's symmetry forbids. Where it makes a site's atoms differ, the largest is given. An NQR line leaves out the hyperfine field of that order, which would split it.", "The remaining notes are on the crystal's structure and ground state.", "A partly filled 5f shell has several states in r²SCAN, and a calculation can end in one that is up to 0.1 eV per atom above the lowest, with another gap and another ranking of the magnetic orders. In our tests, r²SCAN's volumes for metals with moments on uranium ran from 4% too small to 7% too large. In our tests against measurement, r²SCAN bound uranium's carbides too weakly, by 0.05 to 0.3 eV per atom, and most where they have least carbon.", "DFT can miss strong correlation in the 5f bands of uranium, so the real states at the Fermi level may be quite different.", "r²SCAN can give a metal moments that are too large, or that the real one lacks, and can choose the wrong order."], "caution": "Some of these results are doubtful; see the notes after them.", "structure": {"cell": {"a": 3.414, "c": 23.61}, "sites": [["U", "4f", "1/3", "2/3", 0.5635], ["Al", "2c", "1/3", "2/3", 0.25], ["Al", "4e", 0, 0, 0.165], ["C", "2a", 0, 0, 0], ["C", "2b", 0, 0, 0.25], ["C", "4f", "1/3", "2/3", 0.1358]], "relaxed_in": "r²SCAN", "starting_structure": "a calculated one from the Materials Project"}, "values": {"sites": {"U": {"Vzz_1e21_V_per_m2": null}, "Al1": {"Vzz_1e21_V_per_m2": 6.5, "asymmetry": 0.0, "Vzz_axis": "along c", "isotope": "27Al", "quadrupole_coupling_size_MHz": 23.0, "highest_NQR_line_MHz": 6.91}, "Al2": {"Vzz_1e21_V_per_m2": -1.03, "asymmetry": 0.0, "Vzz_axis": "along c (towards a neighbouring C)", "isotope": "27Al", "quadrupole_coupling_size_MHz": 3.66, "highest_NQR_line_MHz": 1.1}, "C1": {"Vzz_1e21_V_per_m2": -0.48, "asymmetry": 0.0}, "C2": {"Vzz_1e21_V_per_m2": 0.78, "asymmetry": 0.0}, "C3": {"Vzz_1e21_V_per_m2": 0.0}}}, "ground_state": {"method": "r²SCAN", "program": "dft", "energy_above_hull_meV_per_atom": 20, "magnetic_order": "antiferromagnetic"}, "notes_on_the_results": {"notes": ["In 10²¹ V/m², Vzz comes out as −9.22 (asymmetry 0.00) at U. That isn't given as a value, since the f shell may be partly filled, and this calculation can't be relied on for which of its orbitals are filled.", "By Löwdin's projections, Al1's p orbital along the axis of Vzz holds 0.44 electrons, and the two across it 0.52 each on average; Al2's p orbital along the axis of Vzz holds 0.54 electrons, and the two across it 0.52 each on average. These counts move charge from anions to cations, so they compare only between sites with like neighbours, and to about 0.03 electron. In our tests an imbalance of under 0.2 electron followed the gradient poorly.", "At C3, Vzz is under 0.005 in size, and is counted as zero.", "At C1 and C2, a coarser mesh of k-points may change the gradient by up to a quarter, or by 0.04 × 10²¹ V/m² where it is small.", "The remaining notes are on the crystal's structure and ground state.", "The crystal's relaxation began in space group P6_3mc with 18 atoms in the primitive cell, and ended within 0.03 Å of the higher symmetry of space group P6_3/mmc.", "The ground state's moments on uranium are the spins alone, without the orbital moments that spin–orbit coupling brings. The real moments on uranium, and their order, may be quite different, and in many such metals they vanish."]}, "run_times": {"this_property": ["r²SCAN single point with electric field gradients, 2 runs (18 atoms, spin-polarised): 64 s (675 k-points) and 88 s (1,083 k-points) on 16 vCPUs (AMD EPYC).", "r²SCAN single point (18 atoms, 675 k-points, spin-polarised): 67 s on 16 vCPUs (AMD EPYC).", "Together these used 58 vCPU-minutes."]}}